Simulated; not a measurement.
{"material": "amorphous Zr₅₀Ti₄₀Ba₁₀ oxide", "nominal_atomic_percent": {"Ba": 3.45, "O": 65.52, "Ti": 13.79, "Zr": 17.24}, "how_its_cells_were_made": "The learned potential PET-MAD-S 1.6 cooled 6 melts of about 100 atoms (starting temperature 3700 to 4200 K) at 81 to 92 K/ps, with its pressure corrected to DFT's, to 45% of their starting temperature, and then to 300 K in a few ps. VASP, in r²SCAN+rVV10 without spin, then relaxed each glass's atoms and volume at 0 K. Springs kept the hot anions from pairing. So fast a quench leaves more disorder than a real glass has, and the composition may really crystallise or unmix.", "cell": "Number 6 of 6. One cell's values scatter about the glass's.", "atoms_in_the_cell": {"Ba": 4, "O": 66, "Ti": 14, "Zr": 17}, "structure": {"method": "A learned potential's quench, last relaxed in r²SCAN+rVV10 by our DFT code.", "cubic_cell_side_angstrom": 10.919, "positions_angstrom": {"Ba": [[7.49, 10.09, 7.78], [9.48, 9.83, 0.99], [3.62, 0.3, 8.41], [9.69, 5.23, 2.87]], "O": [[2.39, 2.5, 9.12], [6.11, 6.78, 9.38], [8.38, 7.32, 3.3], [2.25, 8.92, 9.6], [4.36, 7.09, 0.53], [5.39, 1.75, 3.83], [0.66, 2.98, 10.81], [3.72, 4.15, 4.52], [5.93, 0.99, 9.65], [0.43, 7.94, 7.79], [6.01, 8.02, 2.18], [4.88, 7.26, 4.5], [9.3, 4.46, 5.81], [1.36, 5.1, 7.78], [7.78, 8.25, 5.61], [10.85, 8.46, 2.86], [1.14, 0.02, 10.17], [6.1, 3.55, 5.45], [2.4, 8.56, 1.29], [10.21, 2.01, 6.08], [4.45, 3.88, 9.63], [6.72, 9.31, 10.72], [0.68, 3.45, 4.11], [5.46, 5.29, 3.01], [0.88, 0.15, 7.6], [7.03, 3.49, 10.56], [10.05, 2.1, 2.07], [9.41, 4.45, 0.02], [2.75, 1.32, 1.05], [4.71, 3.05, 1.35], [6.83, 5.81, 0.78], [2.89, 1.62, 3.73], [7.01, 5.98, 5.17], [0.6, 0.32, 4.17], [8.52, 7.3, 10.63], [3.11, 9.1, 3.7], [9.56, 5.72, 8.59], [3.41, 6.6, 8.86], [2.82, 7.89, 6.3], [4.62, 2.6, 7.4], [9.99, 9.43, 9.37], [2.15, 5.06, 10.5], [7.65, 3.59, 2.29], [8.48, 9.96, 3.33], [5.13, 0.04, 2.02], [7.42, 0.8, 1.28], [10.64, 3.29, 8.25], [7.92, 1.46, 4.55], [7.24, 4.55, 8.05], [1.09, 10.71, 1.89], [9.5, 10.23, 6.06], [2.53, 6.18, 2.73], [4.11, 10.33, 10.77], [5.99, 9.63, 4.42], [0.74, 8.95, 5.19], [2.07, 3.64, 2.07], [9.39, 1.31, 10.14], [4.0, 0.2, 5.91], [4.65, 5.47, 6.84], [0.35, 6.85, 10.29], [8.32, 7.71, 8.01], [5.14, 8.68, 7.33], [7.41, 1.81, 7.5], [1.32, 5.63, 5.19], [2.3, 2.98, 6.41], [10.08, 6.97, 5.63]], "Ti": [[5.9, 10.86, 0.23], [0.74, 9.52, 8.67], [2.18, 4.65, 3.69], [6.16, 4.3, 1.67], [4.9, 6.95, 7.99], [2.38, 10.27, 0.46], [10.89, 0.37, 5.9], [5.36, 5.14, 4.98], [9.67, 7.55, 9.26], [6.18, 7.53, 0.37], [1.29, 9.53, 3.35], [4.21, 1.58, 2.43], [6.81, 7.73, 4.1], [1.16, 7.32, 6.14]], "Zr": [[2.91, 3.25, 0.1], [8.07, 2.78, 5.93], [3.21, 4.17, 7.99], [7.81, 5.34, 9.86], [0.21, 4.78, 9.69], [2.41, 7.13, 10.56], [8.48, 6.3, 6.57], [8.68, 2.47, 0.7], [3.97, 7.53, 2.58], [0.44, 3.88, 6.26], [6.18, 2.88, 8.75], [1.04, 1.87, 2.62], [4.13, 2.2, 5.41], [9.55, 8.71, 4.56], [6.92, 0.26, 3.35], [0.27, 1.71, 9.32], [4.28, 9.16, 5.47]]}}, "density": {"method": "The volume that VASP's r²SCAN+rVV10 gave after the learned potential's quench.", "known_error": "It was 4% from the measured density (root mean square) in 45 oxide glasses and dense films.", "g_per_cm3": 4.88}, "thermal_conductivity": {"method": "Calculated by the harmonic theory of Allen and Feldman, in r²SCAN+rVV10 without spin, by our plane-wave PAW DFT code. That relaxed the cell's atoms again at its volume, to 0.003 eV/Å, and found its force constants by perturbation theory, at 500 eV and Γ. They were interpolated to 4×4×4 wavevectors, with the long-ranged forces of the Born charges. A mode's diffusivity sums its couplings to the others by the heat flux, and we gave that sum's delta function a Gaussian's standard deviation of 1.1 meV, which is four spacings of the lower half of the modes. The modes have Bose–Einstein statistics, and the structure is frozen at every temperature. Anharmonicity, the long free paths of sound waves, any electrons' heat and a film's interfaces are left out.", "known_error": "It usually reads low, and it failed its check on films. For about 55 bulk oxide glasses at room temperature, it gave a median 0.8 of the measured value, and 0.65 to 1.1 for eight in ten. About a quarter of those were measured as diffusivities, which we multiplied by our own heat capacities. For 19 oxide and nitride films the median was 0.8 too, but that range was 0.5 to 1.6, and it predicted the changes between one laboratory's films no better than assuming none. In–Zn and In–Ga–Zn oxides read 0.45 to 0.75, and no oxide of Hf or Zr could be checked. Other temperatures are nearly unchecked, and the cold values can be much lower still, as Si₃N₄'s was at 100 K.", "at_300_k_w_per_m_k": 0.942, "along_x_y_and_z_at_300_k_w_per_m_k": [0.957, 0.955, 0.915], "by_temperature_w_per_m_k": {"100 K": 0.451, "150 K": 0.641, "200 K": 0.778, "250 K": 0.874, "300 K": 0.942, "400 K": 1.03, "500 K": 1.07, "600 K": 1.1}}, "dielectric_response": {"method": "Perturbation theory in r²SCAN+rVV10 by our DFT code, on a shifted 2×2×2 mesh, with the ions' part from the harmonic modes at Γ. One soft mode can dominate that part in a cell.", "known_error": "These weren't themselves checked against measurements. In 356 oxide cells both constants were a median 2% above those of a method in VASP, whose static constant erred by about 25% against measured oxides. That one was 1.6 to 1.8 times too high for five of nine films with much La or Zr, and only 0.4 to 0.6 of the four highest measured constants, those of Nb₂O₅, SrTa₂O₆, LaLuO₃ and a bismuth borate.", "electronic_dielectric_constant": 4.69, "static_dielectric_constant": 24.8, "mean_born_charges_e": {"Ba": 2.9, "O": -2.54, "Ti": 4.81, "Zr": 5.24}}, "run_times": ["r²SCAN+rVV10 relaxation, perturbation theory with a field and Allen–Feldman sums in our DFT code (101 atoms): 650 s on 16 vCPUs (AMD EPYC)."]}